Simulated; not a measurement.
{"formula": "La3Ni4Ge4", "space_group": "Immm", "property": "Raman spectrum", "method": {"name": "harmonic modes at Γ, from force constants by perturbation theory in r²SCAN", "program": "The DFT code, with our own scripts for the modes and their symmetries", "known_error": "In our tests on 8 metals, half of 23 measured Raman lines were met within 2.1%, but three were 13 to 15% off."}, "notes": ["Only a few kinds of bond are examined in naming a mode's motion, so it may also stretch others.", "The lines' areas aren't calculated.", "The k-points can move a metal's low modes far: in our tests a denser mesh raised one by half in one metal, and made a large imaginary one real in another."], "caution": "Some of these results are doubtful; see the notes after them.", "values": {"lines_allowed_by_symmetry": 15, "strongest_line_cm-1": null, "strongest_line_percent_of_area": null, "strongest_line_efficiency_1e-9_per_cm_per_sr": null, "total_efficiency_1e-9_per_cm_per_sr": null, "lines": [{"frequency_cm-1": 43, "symmetry": "B3g", "kinetic_energy_and_motion": "Ni 62%, Ge 27%"}, {"frequency_cm-1": 49, "symmetry": "B2g", "kinetic_energy_and_motion": "Ni 52%, Ge 29%, La 19%"}, {"frequency_cm-1": 81, "symmetry": "B3g", "kinetic_energy_and_motion": "La 85%"}, {"frequency_cm-1": 87, "symmetry": "B2g", "kinetic_energy_and_motion": "La 47%, Ge 31%, Ni 22%"}, {"frequency_cm-1": 98, "symmetry": "B3g", "kinetic_energy_and_motion": "Ni 55%, Ge 44%"}, {"frequency_cm-1": 101, "symmetry": "B2g", "kinetic_energy_and_motion": "Ni 87%"}, {"frequency_cm-1": 104, "symmetry": "Ag", "kinetic_energy_and_motion": "La 96%"}, {"frequency_cm-1": 125, "symmetry": "B2g", "kinetic_energy_and_motion": "Ge 59%, La 31%"}, {"frequency_cm-1": 138, "symmetry": "Ag", "kinetic_energy_and_motion": "Ni 59%, Ge 40%"}, {"frequency_cm-1": 159, "symmetry": "Ag", "kinetic_energy_and_motion": "Ni 100%"}, {"frequency_cm-1": 201, "symmetry": "Ag", "kinetic_energy_and_motion": "Ge 96%"}, {"frequency_cm-1": 207, "symmetry": "B3g", "kinetic_energy_and_motion": "Ge 74%, Ni 23%; stretches Ni–Ge"}, {"frequency_cm-1": 220, "symmetry": "B2g", "kinetic_energy_and_motion": "Ge 68%, Ni 29%; stretches Ni–Ge"}, {"frequency_cm-1": 220, "symmetry": "Ag", "kinetic_energy_and_motion": "Ge 61%, Ni 39%; stretches Ni–Ge"}, {"frequency_cm-1": 251, "symmetry": "B3g", "kinetic_energy_and_motion": "Ge 53%, Ni 47%; stretches Ni–Ge"}], "optical_modes_by_where_symmetry_allows_them": {"Raman": "5Ag + 5B2g + 5B3g", "infrared": "5B1u + 5B2u + 5B3u"}}, "structure": {"cell": {"a": 4.232, "b": 4.197, "c": 23.947}, "sites": [["La", "2a", 0, 0, 0], ["La", "4j", 0.5, 0, 0.3489], ["Ni", "4i", 0, 0, 0.2483], ["Ni", "4j", 0.5, 0, 0.0998], ["Ge", "4i", 0, 0, 0.4461], ["Ge", "4j", 0.5, 0, 0.2005]], "relaxed_in": "r²SCAN", "starting_structure": "a calculated one from the Open Quantum Materials Database"}, "ground_state": {"method": "r²SCAN", "program": "dft", "energy_above_hull_meV_per_atom": 0, "magnetic_order": "none"}, "notes_on_the_results": {"notes": ["In r²SCAN the crystal has no gap, so any laser would be in resonance.", "A separate calculation of its harmonic spectrum, by frozen waves, found no imaginary mode at its own wavevectors."]}, "run_times": {"this_property": ["r²SCAN DFPT Γ-point phonons with their ground state (11 atoms, 480 k-points): 97 min on 16 vCPUs (Intel Xeon)."]}}